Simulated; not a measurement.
{"defect": "N in place of O", "place": "1.1 Å into the amorphous Al₂SiO₅ from interface 2, the N face, (000-1), of GaN under Al₂SiO₅", "stack": "Al₂SiO₅ on GaN(0001)", "series": ["N on the O site of amorphous Al₂SiO₅ in a stack of Al₂SiO₅ on GaN(0001), by its depth at interface 2, the N face, (000-1), of GaN under Al₂SiO₅"], "model": "The clean cell has 275 atoms and is 11.5 × 11.5 Å in the plane. It repeats 13 Å of GaN and 11 Å of amorphous Al₂SiO₅, with no vacuum. The cell is a periodic stack of 13 Å of GaN(0001), at its own r²SCAN lattice in the plane, and 11 Å of amorphous Al₂SiO₅, of about 2.8 g/cm³. The channel's two faces have 14 Ga–O, 7 N–Al, 5 N–Si, 3 N–H and 1 Ga–H bonds. The film has just enough oxygen to close every shell. The learned potentials NEP89 and PET-MAD melted the film and cooled it over about 110 ps, with restraints that kept the faces' chosen bonds, the layers and a small dipole, and kept it from crystallising. It was chosen from several such quenches for a clean gap and a weak field in the channel, in r²SCAN. r²SCAN made and undid 12 defects in it, to let it settle, and relaxed its atoms and its period. A real interface has many local structures, and this is only one model.", "method": "Plane-wave PAW DFT in our DFT code, with waves that fade out about a cutoff of 510 eV and end at 561, the one k-point (¼, ¼, ¼) and 0.01 eV of Gaussian smearing. The meta-GGA r²SCAN and the screened hybrid HSE06 each relaxed all the atoms, at a fixed lattice. The learned potential PET-MAD, which knows no charge, relaxed 96 starts near this site and proposed 34 forms. Rough neutral single points, and then the relaxed states' orbitals, suggested which charges could be stable with the Fermi level between about -0.9 and 4.8 eV on HSE06's scale below. No charge past ±4 was tried, nor past ±2 in a cell that differs from the clean one only by an O atom or an added H. This case is an exception, as its search went on to +5. r²SCAN relaxed the likeliest forms, and some that were built by rule, with the charge +5, +4, +3, +2, +1, 0 or −1. In each charge that it held, it also relaxed any new form among the lowest two that another learned potential found from those forms and 32 or more distortions. That search had two rounds, whose starts and forms are counted together, repeats included. The second had more and other distortions, and handed up to twice as many forms to r²SCAN. In the end, in the model of the images, one Gaussian and its dipole were replaced, unless that gave a lower energy, by three Gaussian charges of either sign, at the defect's centre and 4 Å above and below it, which add up to its own and are fitted to the far atoms' potential. The forms were then ranked again. HSE06 relaxed the lowest of them and further starts, with the charge +5, +4, +3, +2, +1, 0 or −1. Each charge's lowest state was then solved again, in every functional, with a free spin and a search for lower electronic states. A charge counts only if it stays at the defect. Its periodic images are removed by this study's own solution of Komsa and Pasquarello's model, with a Gaussian charge and a fitted dipole between layers of calculated permittivity, lined up at the far atoms. As a check, HSE06 relaxed each state again in a cell of twice the area, without that search. A layer's band edges are calculated apart, in the same functional on a k-mesh, and lined up by the potential at its inner atoms. They are the bulk material's, and lack a thin layer's confinement, though a monolayer's are those of the lone sheet. A crystal's have r²SCAN's shift from spin–orbit coupling, which nothing else has, and a glass's lie in the tails of its bands. No energy has vibrations or temperature.", "known_errors": "Against 10 measured levels of dangling bonds at Si and SiC under SiO₂, HSE06 was 0.58 eV off on average (28% of the gap). That failed our check, as it did no better between like cases than predicting no change. On Si its +1/0 levels were on average 0.31 eV too low (28%), and its 0/−1 levels 0.13 eV too high (12%). On SiC those of a C adatom over a second-layer C, which may not be the measured centre, were 2.01 eV too high (62%). On the hollow site, which was tried afterwards, its +1/0 level was 0.43 eV too low (13%), and its 0/−1 level 0.92 eV too high (28%). Against 46 measured levels of main-group defects in bulk crystals, placed in the middle of such stacks' channels, HSE06 gave a value for 43, and was 0.13 eV off on average (7% of the gap). That missed our marks, but beat predicting no change between like cases. Against 24 measured levels of transition metals placed likewise, HSE06 was 0.18 eV off on average (13% of the gap). That passed our check. Against 9 measured levels in insulators, which are less surely assigned, HSE06 gave a value for 7, and was 0.54 eV off on average (8% of the insulator's calculated gap), mostly too low. That missed our marks, but beat predicting no change between like cases. Against 36 measured valence offsets at insulators, HSE06 was 0.73 eV off on average (36% of their size), mostly too low. That missed our marks, but beat predicting no change between like cases. HSE06's isotropic hyperfine couplings were a median of 22% from 9 measured ones. That missed our marks, but beat predicting no change between like cases. A 4×4 k-mesh moved r²SCAN's formation energies of seven defects by up to 0.03 eV (about 1%) in a stack on Si that is 12 Å wide, and a Si vacancy's by 0.18 eV (about 5%) in one of 11 Å. The search for forms had one round unless the method says two, and it can miss a lower one, above all in a glass. After one round, a harder search put some charge over 0.1 eV lower in r²SCAN in 18 of 70 random defects, by 0.55 eV on average (19% of those formation energies) and up to 1.3. After two, a third round did so in 8 of 50 others, by 0.47 eV on average (23% of those formation energies) and up to 1.0. A state with fewer than two unpaired electrons had our DFT code's light search for lower electronic states, and its standard one lowered none of 180 such states. In 139 defects, VASP's r²SCAN levels on the same structures differed by 0.02 eV on average (0.8% of the first layer's HSE06 gap).", "notes": ["In HSE06 these atoms have left their sites in the clean stack, by up to 1.9 Å: in charge +5, +4 and +3, N276, Al177 and Al243; in charge +2, Al177 and Al243. The energies and levels of such a charge include that rearrangement.", "In HSE06's charge +5, +4, +3 and +2 the stack has rebonded well beyond the defect, and an atom over 5 Å away has moved by over 1 Å. Its energy and levels include that rearrangement.", "The defect may have further levels in its own layer's wider gap, since a charge whose orbital lies in the bands of GaN can't be kept on it here.", "A level within about 1 eV of an edge of amorphous Al₂SiO₅ may be that of a carrier which the glass traps by itself, beside the defect.", "In the cell of twice the area, the stack rearranged far from the defect in charge +5, +2 and +1, so that gives no check."], "conventions": "Edges, levels and orbitals count from each functional's own valence edge of GaN, where that layer comes nearest to the defect. A formation energy has the Fermi level there, and exchanges atoms with N₂ molecules and O₂ molecules. Atoms keep their numbers in the clean stack. The near atoms' places count from the defect's centre, with z across the layers. Each is at its periodic image nearest that, so a bond may cross the cell's edge. An IAO charge is an atom's charge in our DFT code's intrinsic atomic orbitals. A distortion includes any shift of whole layers against each other, which so small a cell can exaggerate.", "the_site_in_the_clean_stack_in_HSE06": {"atoms": [{"atom": "O273", "bonds_angstrom": ["Si 1.668", "Al 1.805", "Al 1.842"], "bond_angles_degrees": [98.9, 118.8, 142.3], "iao_charge": -0.89}]}, "band_edges_eV": {"HSE06": {"GaN": {"valence": 0.0, "conduction": 3.21}, "amorphous Al₂SiO₅": {"valence": -0.93, "conduction": 4.78}}, "HISS": {"GaN": {"valence": 0.0, "conduction": 4.06}, "amorphous Al₂SiO₅": {"valence": -1.18, "conduction": 5.58}}, "TASK": {"GaN": {"valence": 0.0, "conduction": 3.11}, "amorphous Al₂SiO₅": {"valence": -0.75, "conduction": 5.77}}, "r²SCAN": {"GaN": {"valence": 0.0, "conduction": 2.36}, "amorphous Al₂SiO₅": {"valence": -0.69, "conduction": 3.92}}, "G₀W₀ from HSE06, in the bulk crystal, on HSE06's scale, with no like correction to the defect's levels": {"known_error": "G₀W₀'s edges aren't shown to be better than the hybrids'. It has no vertex terms or vibrations, its gap of Si is 1.41 eV, or 26% over the 1.12 measured at room temperature, and a start from r²SCAN made seven crystals' gaps 6 to 15% narrower.", "GaN": {"valence": -0.8, "conduction": 3.11}}}, "lowest held charges as the Fermi level rises through the gap of GaN": {"HSE06": ["+5", "+4", "+3", "+2", "+1", "0", "−1"], "HISS": ["+5", "+4", "+3", "+2", "+1", "0", "−1"], "TASK": ["+4", "+3", "+1", "0", "−1"], "r²SCAN": ["+4", "+3", "+2", "+1", "0", "−1"]}, "charge_transition_levels": [{"charges": "+5/+4", "eV": {"HSE06": 0.14, "HISS": 0.45, "TASK": -0.37, "r²SCAN": -0.48}, "against GaN": {"in the gap": ["HSE06", "HISS"], "under the valence edge": ["TASK", "r²SCAN"]}, "in_HSE06": {"both_charges_can_be_the_lowest": true, "note": "The two charges differ in their bonds, so the distortion and any relaxation energy include that rebonding, which may have a barrier.", "from the edges of GaN, eV": {"over_valence": 0.14, "under_conduction": 3.07}, "from the edges of amorphous Al₂SiO₅, eV": {"over_valence": 1.07, "under_conduction": 4.64}, "at the fixed atoms of charge +5": {"vertical_level_eV": 1.71, "relaxation_energy_eV": 1.57}, "at the fixed atoms of charge +4": {"vertical_level_eV": -1.13, "relaxation_energy_eV": 1.27}}}, {"charges": "+4/+3", "eV": {"HSE06": 0.66, "HISS": 0.95, "TASK": 0.01, "r²SCAN": 0.03}, "against GaN": {"in the gap": ["HSE06", "HISS", "TASK", "r²SCAN"]}, "in_HSE06": {"both_charges_can_be_the_lowest": true, "mass_weighted_distortion_angstrom_root_u": 3.3, "from the edges of GaN, eV": {"over_valence": 0.66, "under_conduction": 2.55}, "from the edges of amorphous Al₂SiO₅, eV": {"over_valence": 1.59, "under_conduction": 4.12}, "at the fixed atoms of charge +4": {"vertical_level_eV": 2.3, "relaxation_energy_eV": 1.65}, "at the fixed atoms of charge +3": {"vertical_level_eV": -0.78, "relaxation_energy_eV": 1.44}, "eV in a cell of twice the area": 0.77}}, {"charges": "+3/+2", "eV": {"HSE06": 0.83, "HISS": 1.26, "TASK": 0.39, "r²SCAN": 0.18}, "against GaN": {"in the gap": ["HSE06", "HISS", "TASK", "r²SCAN"]}, "in_HSE06": {"both_charges_can_be_the_lowest": true, "note": "The two charges differ in their bonds, so the distortion and any relaxation energy include that rebonding, which may have a barrier.", "from the edges of GaN, eV": {"over_valence": 0.83, "under_conduction": 2.38}, "from the edges of amorphous Al₂SiO₅, eV": {"over_valence": 1.77, "under_conduction": 3.95}, "at the fixed atoms of charge +3": {"vertical_level_eV": 3.07, "relaxation_energy_eV": 2.24}}}, {"charges": "+2/+1", "eV": {"HSE06": 0.97, "HISS": 1.47, "TASK": 0.21, "r²SCAN": 0.39}, "against GaN": {"in the gap": ["HSE06", "HISS", "TASK", "r²SCAN"]}, "in_HSE06": {"both_charges_can_be_the_lowest": true, "mass_weighted_distortion_angstrom_root_u": 14.2, "note": "The two charges differ in their bonds, so the distortion and any relaxation energy include that rebonding, which may have a barrier.", "note_on_the_distortion": "Its largest move is Al243's, about 6 Å from the defect, and may be a rearrangement of the stack's own. The atoms within 5 Å of the defect give 9.4 Å√u.", "from the edges of GaN, eV": {"over_valence": 0.97, "under_conduction": 2.25}, "from the edges of amorphous Al₂SiO₅, eV": {"over_valence": 1.9, "under_conduction": 3.82}, "at the fixed atoms of charge +2": {"vertical_level_eV": 2.2, "relaxation_energy_eV": 1.24}}}, {"charges": "+1/0", "eV": {"HSE06": 1.57, "HISS": 1.8, "TASK": 1.07, "r²SCAN": 0.87}, "against GaN": {"in the gap": ["HSE06", "HISS", "TASK", "r²SCAN"]}, "in_HSE06": {"both_charges_can_be_the_lowest": true, "note": "The two charges differ in their bonds, so the distortion and any relaxation energy include that rebonding, which may have a barrier.", "from the edges of GaN, eV": {"over_valence": 1.57, "under_conduction": 1.64}, "from the edges of amorphous Al₂SiO₅, eV": {"over_valence": 2.51, "under_conduction": 3.21}, "at the fixed atoms of charge 0": {"vertical_level_eV": -0.39, "relaxation_energy_eV": 1.96}}}, {"charges": "0/−1", "eV": {"HSE06": 1.94, "HISS": 2.23, "TASK": 1.62, "r²SCAN": 1.5}, "against GaN": {"in the gap": ["HSE06", "HISS", "TASK", "r²SCAN"]}, "in_HSE06": {"both_charges_can_be_the_lowest": true, "mass_weighted_distortion_angstrom_root_u": 10.9, "note": "The two charges differ in their bonds, so the distortion and any relaxation energy include that rebonding, which may have a barrier.", "from the edges of GaN, eV": {"over_valence": 1.94, "under_conduction": 1.27}, "from the edges of amorphous Al₂SiO₅, eV": {"over_valence": 2.88, "under_conduction": 2.84}, "at the fixed atoms of charge 0": {"vertical_level_eV": 3.43, "relaxation_energy_eV": 1.49}, "at the fixed atoms of charge −1": {"vertical_level_eV": 0.63, "relaxation_energy_eV": 1.31}, "eV in a cell of twice the area": 1.85}}], "U = E(q+1) + E(q−1) − 2E(q), in eV, by q": {"+4": {"HSE06": 0.52, "HISS": 0.5, "TASK": 0.38, "r²SCAN": 0.5}, "+3": {"HSE06": 0.17, "HISS": 0.32, "TASK": 0.38, "r²SCAN": 0.16}, "+2": {"HSE06": 0.13, "HISS": 0.21, "TASK": -0.19, "r²SCAN": 0.2}, "+1": {"HSE06": 0.61, "HISS": 0.33, "TASK": 0.86, "r²SCAN": 0.48}, "0": {"HSE06": 0.37, "HISS": 0.43, "TASK": 0.56, "r²SCAN": 0.63}}, "charge_states": [{"charge": "+5", "formation_energy_eV": {"HSE06": 0.89, "HISS": -0.72, "r²SCAN": 4.0}, "in_HSE06": {"net_spin_moment_mu_B": 0, "atoms": [{"atom": "N276", "bonds_angstrom": {"N8": 1.093}, "iao_charge": 0.16}, {"atom": "N8", "bonds_angstrom": {"N276": 1.093}, "iao_charge": 0.07, "iao_charge_in_the_clean_stack": -0.89}, {"atom": "Ga21", "bonds_angstrom": {"N7": 1.864, "N36": 1.865, "N3": 1.868}, "bond_angles_degrees": [114.4, 119.6, 120.9], "iao_charge": 0.89, "iao_charge_in_the_clean_stack": 0.85}, {"atom": "Ga22", "bonds_angstrom": {"N9": 1.855, "N37": 1.865, "N4": 1.932}, "bond_angles_degrees": [115.1, 121.0, 121.1], "iao_charge": 0.86, "iao_charge_in_the_clean_stack": 0.85}, {"atom": "Ga26", "bonds_angstrom": {"N12": 1.823, "N41": 1.885, "N11": 1.887}, "bond_angles_degrees": [110.1, 120.4, 122.3], "iao_charge": 0.9, "iao_charge_in_the_clean_stack": 0.87}, {"atom": "Al177", "bonds_angstrom": {"O242": 1.713, "O227": 1.736, "O264": 1.756, "O190": 1.833}, "bond_angles_degrees": [96.4, 102.0, 102.2, 115.7, 118.1, 121.3], "iao_charge": 1.32, "iao_charge_in_the_clean_stack": 1.27}, {"atom": "N12", "bonds_angstrom": {"Ga26": 1.823, "Ga27": 1.884, "Ga30": 1.885}, "bond_angles_degrees": [98.7, 111.1, 114.3], "iao_charge": -0.86, "iao_charge_in_the_clean_stack": -0.92}, {"atom": "Al181", "bonds_angstrom": {"O224": 1.74, "O242": 1.751, "O213": 1.808, "O200": 1.813}, "bond_angles_degrees": [89.0, 99.6, 100.1, 112.0, 114.9, 139.6], "iao_charge": 1.33, "iao_charge_in_the_clean_stack": 1.29}], "new_bonds_angstrom": {"N8–N276": 1.09, "Al177–O227": 1.74, "Al181–O200": 1.81, "O191–Si205": 1.86, "O196–Al243": 1.86, "O200–Al223": 2.15, "O217–Al222": 2.22, "Al220–O236": 1.93, "Al243–O247": 1.79}, "broken_bonds_angstrom": {"N8–Ga21": 2.47, "N8–Ga22": 2.63, "N8–Ga26": 2.75, "N8–Al177": 3.16, "N12–Al181": 2.71, "O191–Al230": 2.35, "O200–Al243": 3.14, "Al212–O247": 2.73, "Al220–O242": 2.88, "O227–Al243": 3.46, "Al246–O260": 2.77}, "largest_move_of_a_host_atom_angstrom": {"within 5 Å": 1.94, "beyond": 1.46}, "localised_orbitals": [{"eV": 1.13, "spin": "both", "filling": 0.0, "share_on_the_near_atoms": 0.87, "largest_shares": {"N276": 0.37, "N8": 0.32, "Ga26": 0.07}}, {"eV": 1.49, "spin": "both", "filling": 0.0, "share_on_the_near_atoms": 0.9, "largest_shares": {"N276": 0.38, "N8": 0.34, "Ga22": 0.06}}], "included_correction_for_periodic_images_eV": 3.42, "near_atoms_angstrom": {"N276": [0.92, -0.49, 0.58], "O180": [-1.36, 0.35, -1.2], "Si269": [-2.02, -0.35, 0.04], "N8": [1.32, -1.06, 1.42], "Al220": [0.59, 2.13, -0.15], "N4": [-1.72, -0.08, 1.79], "O210": [-1.72, -1.92, -0.16], "O236": [1.01, 1.65, -1.98], "Ga22": [-0.19, 0.68, 2.7], "N9": [0.62, 2.1, 1.83], "O204": [-0.98, 2.77, -0.26], "O190": [1.71, -1.11, -2.15], "O242": [2.97, 0.57, -0.54], "Si209": [1.36, 0.33, -2.93], "Al176": [-1.49, 0.66, -2.92], "Al177": [3.22, -1.03, -1.11], "O264": [2.96, -2.36, 0.01], "N3": [-0.83, -3.25, 2.09], "Ga21": [0.91, -3.09, 2.76], "Ga27": [2.37, 2.67, 2.54], "N12": [3.71, 1.46, 1.99], "Ga26": [3.58, -0.19, 2.73], "N37": [0.09, 0.37, 4.52], "Al181": [4.08, 1.92, -0.66], "N7": [2.31, -3.97, 1.9], "O200": [3.65, 2.52, -2.31], "O227": [4.7, -1.49, -1.89], "N11": [4.61, -1.66, 2.12], "N36": [1.0, -2.7, 4.58], "O213": [4.22, 3.63, -0.11], "N41": [3.21, -0.39, 4.57], "O224": [5.6, 1.07, -0.56], "Ga30": [5.39, 1.96, 2.67]}}}, {"charge": "+4", "formation_energy_eV": {"HSE06": 1.03, "HISS": -0.27, "r²SCAN": 3.52}, "in_HSE06": {"net_spin_moment_mu_B": 1, "atoms": [{"atom": "N276", "bonds_angstrom": {"N8": 1.172}, "iao_charge": -0.03}, {"atom": "N8", "bonds_angstrom": {"N276": 1.172, "Ga21": 2.123, "Ga26": 2.191}, "bond_angles_degrees": [115.5, 116.4, 126.7], "iao_charge": -0.15, "iao_charge_in_the_clean_stack": -0.89}, {"atom": "Ga22", "bonds_angstrom": {"N9": 1.857, "N37": 1.885, "N4": 1.945}, "bond_angles_degrees": [115.5, 118.8, 119.1], "iao_charge": 0.87, "iao_charge_in_the_clean_stack": 0.85}, {"atom": "Al177", "bonds_angstrom": {"O242": 1.718, "O264": 1.742, "O227": 1.751, "O190": 1.83}, "bond_angles_degrees": [97.0, 100.9, 102.9, 113.0, 120.2, 121.6], "iao_charge": 1.33, "iao_charge_in_the_clean_stack": 1.27}, {"atom": "N12", "bonds_angstrom": {"Ga26": 1.856, "Ga30": 1.87, "Ga27": 1.882}, "bond_angles_degrees": [104.1, 110.8, 111.2], "iao_charge": -0.87, "iao_charge_in_the_clean_stack": -0.92}, {"atom": "Al181", "bonds_angstrom": {"O224": 1.747, "O242": 1.757, "O213": 1.815, "O200": 1.838}, "bond_angles_degrees": [87.8, 97.4, 102.2, 111.9, 112.2, 140.5], "iao_charge": 1.31, "iao_charge_in_the_clean_stack": 1.29}, {"atom": "O200", "bonds_angstrom": {"Si179": 1.603, "Al181": 1.838, "Al223": 2.187}, "bond_angles_degrees": [87.2, 111.6, 151.5], "iao_charge": -0.89, "iao_charge_in_the_clean_stack": -0.91}, {"atom": "Al243", "bonds_angstrom": {"O245": 1.698, "O260": 1.735, "O247": 1.793, "O196": 1.865}, "bond_angles_degrees": [85.4, 102.3, 105.3, 111.6, 116.9, 127.3], "iao_charge": 1.43, "iao_charge_in_the_clean_stack": 1.41}], "new_bonds_angstrom": {"N8–N276": 1.17, "Al177–O227": 1.75, "Al181–O200": 1.84, "O191–Si205": 1.88, "O196–Al243": 1.86, "O200–Al223": 2.19, "O217–Al222": 2.24, "Al220–O236": 1.97, "Al243–O247": 1.79}, "broken_bonds_angstrom": {"N8–Ga22": 2.45, "N8–Al177": 3.38, "N12–Al181": 2.6, "O200–Al243": 3.13, "Al212–O247": 2.75, "Al220–O242": 2.71, "O227–Al243": 3.47, "Al246–O260": 2.78}, "largest_move_of_a_host_atom_angstrom": {"within 5 Å": 1.84, "beyond": 1.44}, "hirshfeld_spins": {"N276": 0.52, "N8": 0.2}, "hyperfine_couplings_MHz": [{"atom": "Ga21", "isotope": "Ga-69", "isotropic": 180.7, "principal_values": [154.2, 154.8, 233.2]}, {"atom": "Ga26", "isotope": "Ga-69", "isotropic": 127.3, "principal_values": [103.7, 105.0, 173.2]}, {"atom": "N276", "isotope": "N-14", "isotropic": 18.2, "principal_values": [-16.9, -12.7, 84.2]}, {"atom": "N8", "isotope": "N-14", "isotropic": -5.1, "principal_values": [-19.7, -14.0, 18.3]}], "localised_orbitals": [{"eV": -0.73, "spin": "up", "filling": 1.0, "share_on_the_near_atoms": 0.79, "largest_shares": {"N276": 0.38, "N8": 0.26}}, {"eV": 1.88, "spin": "up", "filling": 0.0, "share_on_the_near_atoms": 0.91, "largest_shares": {"N276": 0.43, "N8": 0.36}}, {"eV": 2.03, "spin": "down", "filling": 0.0, "share_on_the_near_atoms": 0.86, "largest_shares": {"N276": 0.44, "N8": 0.19, "Ga26": 0.07}}, {"eV": 2.18, "spin": "down", "filling": 0.0, "share_on_the_near_atoms": 0.9, "largest_shares": {"N276": 0.45, "N8": 0.33}}], "included_correction_for_periodic_images_eV": 2.22, "near_atoms_angstrom": {"N276": [0.9, -0.69, 0.95], "O180": [-1.35, 0.33, -1.2], "Si269": [-2.0, -0.36, 0.06], "Al220": [0.64, 2.05, -0.12], "N4": [-1.72, -0.08, 1.8], "O210": [-1.74, -1.93, -0.17], "N8": [1.51, -1.05, 1.89], "Ga22": [-0.12, 0.61, 2.66], "O236": [0.98, 1.64, -2.02], "O204": [-0.94, 2.7, -0.24], "N9": [0.63, 2.11, 1.86], "O190": [1.7, -1.1, -2.16], "O242": [2.89, 0.61, -0.51], "Si209": [1.34, 0.33, -2.95], "Al176": [-1.49, 0.67, -2.91], "Al177": [3.15, -1.0, -1.06], "O264": [2.91, -2.34, 0.03], "Ga21": [0.95, -2.93, 2.71], "Ga26": [3.4, -0.23, 2.62], "Ga27": [2.38, 2.68, 2.54], "N12": [3.72, 1.48, 1.96], "Al223": [1.69, 3.43, -2.37], "Al181": [4.06, 1.91, -0.58], "N37": [0.1, 0.37, 4.51], "O245": [2.55, 0.53, -3.95], "O200": [3.66, 2.49, -2.28], "O227": [4.64, -1.48, -1.84], "O213": [4.24, 3.66, -0.11], "O224": [5.58, 1.06, -0.53], "Al243": [4.1, 0.49, -4.65], "Ga30": [5.39, 1.94, 2.68], "Si179": [4.02, 3.31, -3.61], "O260": [5.32, -0.73, -4.42], "O196": [4.68, 2.26, -4.68], "O247": [4.03, 0.63, -6.43]}}, "change of HSE06's formation energy in a cell of twice the area, eV": -0.06}, {"charge": "+3", "formation_energy_eV": {"HSE06": 1.69, "HISS": 0.67, "r²SCAN": 3.55}, "in_HSE06": {"net_spin_moment_mu_B": 2, "atoms": [{"atom": "N276", "bonds_angstrom": {"N8": 1.3}, "iao_charge": -0.17}, {"atom": "N8", "bonds_angstrom": {"N276": 1.3, "Ga22": 1.996, "Ga21": 2.04, "Ga26": 2.099}, "bond_angles_degrees": [92.1, 107.5, 111.0, 112.2, 112.6, 119.9], "iao_charge": -0.43, "iao_charge_in_the_clean_stack": -0.89}, {"atom": "Al177", "bonds_angstrom": {"O242": 1.72, "O264": 1.737, "O227": 1.769, "O190": 1.828}, "bond_angles_degrees": [98.0, 98.2, 105.4, 110.2, 119.6, 124.5], "iao_charge": 1.32, "iao_charge_in_the_clean_stack": 1.27}, {"atom": "N12", "bonds_angstrom": {"Ga30": 1.865, "Ga26": 1.88, "Ga27": 1.883}, "bond_angles_degrees": [108.2, 109.1, 111.5], "iao_charge": -0.88, "iao_charge_in_the_clean_stack": -0.92}, {"atom": "Al181", "bonds_angstrom": {"O224": 1.747, "O242": 1.753, "O213": 1.817, "O200": 1.84}, "bond_angles_degrees": [87.8, 96.1, 103.2, 111.0, 112.9, 139.5], "iao_charge": 1.31, "iao_charge_in_the_clean_stack": 1.29}, {"atom": "O200", "bonds_angstrom": {"Si179": 1.595, "Al181": 1.84, "Al223": 2.254}, "bond_angles_degrees": [86.2, 110.0, 152.6], "iao_charge": -0.89, "iao_charge_in_the_clean_stack": -0.91}, {"atom": "Al243", "bonds_angstrom": {"O245": 1.697, "O260": 1.736, "O247": 1.797, "O196": 1.864}, "bond_angles_degrees": [85.2, 101.8, 105.6, 110.0, 117.3, 128.0], "iao_charge": 1.42, "iao_charge_in_the_clean_stack": 1.41}, {"atom": "Al212", "bonds_angstrom": {"O249": 1.728, "O160": 1.758, "O164": 1.783, "O161": 1.797}, "bond_angles_degrees": [96.0, 100.2, 104.5, 104.8, 115.5, 136.3], "iao_charge": 1.37, "iao_charge_in_the_clean_stack": 1.32}], "new_bonds_angstrom": {"N8–N276": 1.3, "Al177–O227": 1.77, "Al181–O200": 1.84, "O191–Si205": 1.89, "O196–Al243": 1.86, "O200–Al223": 2.25, "O217–Al222": 2.27, "Al243–O247": 1.8}, "broken_bonds_angstrom": {"N8–Al177": 3.46, "N12–Al181": 2.6, "O200–Al243": 3.11, "Al212–O247": 2.76, "Al220–O242": 2.62, "O227–Al243": 3.47, "Al246–O260": 2.78}, "largest_move_of_a_host_atom_angstrom": {"within 5 Å": 1.78, "beyond": 1.44}, "hirshfeld_spins": {"N276": 1.21, "N8": 0.32}, "hyperfine_couplings_MHz": [{"atom": "Ga21", "isotope": "Ga-69", "isotropic": 126.3, "principal_values": [115.1, 116.0, 147.8]}, {"atom": "Ga26", "isotope": "Ga-69", "isotropic": 118.0, "principal_values": [106.3, 107.3, 140.3]}, {"atom": "Ga22", "isotope": "Ga-69", "isotropic": 107.6, "principal_values": [100.5, 100.8, 121.5]}, {"atom": "N276", "isotope": "N-14", "isotropic": 23.4, "principal_values": [-14.6, 40.5, 44.3]}], "localised_orbitals": [{"eV": -0.49, "spin": "up", "filling": 1.0, "share_on_the_near_atoms": 0.82, "largest_shares": {"N276": 0.4, "N8": 0.25}}, {"eV": -0.35, "spin": "up", "filling": 1.0, "share_on_the_near_atoms": 0.81, "largest_shares": {"N276": 0.4, "N8": 0.24}}, {"eV": 2.77, "spin": "down", "filling": 0.0, "share_on_the_near_atoms": 0.88, "largest_shares": {"N276": 0.48, "N8": 0.13, "Al220": 0.08}}, {"eV": 3.14, "spin": "down", "filling": 0.0, "share_on_the_near_atoms": 0.85, "largest_shares": {"N276": 0.51, "N8": 0.12}}], "included_correction_for_periodic_images_eV": 1.27, "near_atoms_angstrom": {"N276": [0.97, -0.74, 0.75], "O180": [-1.36, 0.32, -1.21], "Si269": [-1.96, -0.37, 0.08], "Al220": [0.67, 1.98, -0.07], "N4": [-1.69, -0.1, 1.81], "N8": [1.36, -0.9, 1.98], "O210": [-1.73, -1.95, -0.18], "Ga22": [0.05, 0.45, 2.65], "O236": [0.97, 1.64, -2.05], "O204": [-0.91, 2.66, -0.22], "N9": [0.64, 2.08, 1.89], "O190": [1.71, -1.1, -2.19], "O242": [2.88, 0.64, -0.51], "Si209": [1.34, 0.32, -2.98], "Al176": [-1.49, 0.67, -2.9], "Al177": [3.11, -0.99, -1.01], "O264": [2.94, -2.37, 0.03], "Ga21": [0.97, -2.78, 2.66], "Ga26": [3.27, -0.26, 2.56], "Ga27": [2.38, 2.67, 2.54], "N12": [3.72, 1.46, 1.97], "Al223": [1.66, 3.42, -2.35], "Al181": [4.08, 1.92, -0.56], "O245": [2.53, 0.54, -4.0], "O200": [3.7, 2.47, -2.27], "O227": [4.61, -1.46, -1.82], "O213": [4.25, 3.67, -0.11], "O224": [5.59, 1.05, -0.5], "Al243": [4.1, 0.5, -4.64], "Ga30": [5.38, 1.91, 2.67], "Si179": [4.02, 3.31, -3.59], "O260": [5.31, -0.73, -4.42], "O196": [4.67, 2.27, -4.68], "O247": [4.03, 0.64, -6.43], "O249": [4.74, -2.09, -6.7], "O161": [3.08, -0.15, -8.75], "Al212": [4.18, -1.47, -8.21], "O160": [3.51, -2.93, -8.92], "O164": [-5.69, -0.99, -8.82]}}, "change of HSE06's formation energy in a cell of twice the area, eV": 0.05, "higher_forms_without_the_electronic_search": {"r²SCAN": [{"eV_higher": 0.4, "net_spin_moment_mu_B": 0, "new_bonds_angstrom": {"N8–N276": 1.27, "Ga22–N276": 2.24, "Al177–O227": 1.76, "Al181–O200": 1.77, "O196–Al243": 1.86, "Al220–N276": 2.1, "Al243–O247": 1.82}, "broken_bonds_angstrom": {"N8–Al177": 3.38, "N12–Al181": 2.85, "O200–Al243": 2.76, "Al212–O247": 2.6, "Al220–O242": 2.49, "O227–Al243": 3.64, "Al246–O260": 2.71}}, {"eV_higher": 1.09, "net_spin_moment_mu_B": 0, "new_bonds_angstrom": {"N4–N276": 1.26, "O191–Si205": 1.94, "O217–Al222": 2.13, "O219–Al232": 2.25, "Al231–O256": 2.05, "Si269–N276": 1.75}, "broken_bonds_angstrom": {"N4–Ga18": 2.54, "N4–Si269": 2.73, "Al174–O211": 2.57, "Al178–O241": 2.81, "O219–Al222": 2.81}}, {"eV_higher": 1.51, "net_spin_moment_mu_B": 2, "new_bonds_angstrom": {"N8–Al220": 1.98, "N8–N276": 1.16, "Al177–O227": 1.76, "Al181–O200": 1.75, "O196–Al243": 1.86, "Al243–O247": 1.82}, "broken_bonds_angstrom": {"N8–Ga21": 3.44, "N8–Ga26": 3.47, "N8–Al177": 3.1, "N12–Al181": 2.95, "O200–Al243": 2.77, "Al212–O247": 2.59, "Al220–O242": 2.67, "O227–Al243": 3.64, "Al246–O260": 2.72}}, {"eV_higher": 1.81, "net_spin_moment_mu_B": 0, "new_bonds_angstrom": {"N8–N276": 1.27, "Al177–N276": 1.94, "Al181–O200": 1.94, "O191–Si205": 1.91, "O196–Al243": 2.11, "O217–Al222": 2.23, "Si269–N276": 1.98}, "broken_bonds_angstrom": {"N8–Ga21": 2.49, "N8–Ga26": 2.35, "N8–Al177": 2.59, "N12–Al181": 2.35, "Al178–O241": 2.48, "O219–Al222": 2.52, "O239–Si269": 2.6}}]}}, {"charge": "+2", "formation_energy_eV": {"HSE06": 2.53, "HISS": 1.94, "r²SCAN": 3.73}, "in_HSE06": {"net_spin_moment_mu_B": 1, "atoms": [{"atom": "N276", "bonds_angstrom": {"N8": 1.394, "Si269": 1.824, "Al220": 2.056}, "bond_angles_degrees": [96.4, 121.0, 124.2], "iao_charge": -0.41}, {"atom": "N8", "bonds_angstrom": {"N276": 1.394, "Ga22": 1.995, "Ga21": 2.077, "Ga26": 2.119}, "bond_angles_degrees": [85.5, 103.5, 104.8, 109.5, 123.5, 125.3], "iao_charge": -0.44, "iao_charge_in_the_clean_stack": -0.89}, {"atom": "Al177", "bonds_angstrom": {"O242": 1.708, "O264": 1.719, "O227": 1.762, "O190": 1.83}, "bond_angles_degrees": [98.9, 103.2, 104.9, 110.3, 113.0, 124.5], "iao_charge": 1.33, "iao_charge_in_the_clean_stack": 1.27}, {"atom": "N12", "bonds_angstrom": {"Ga26": 1.855, "Ga30": 1.856, "Ga27": 1.86}, "bond_angles_degrees": [110.8, 111.9, 113.9], "iao_charge": -0.9, "iao_charge_in_the_clean_stack": -0.92}, {"atom": "Al181", "bonds_angstrom": {"O224": 1.699, "O242": 1.733, "O200": 1.769, "O213": 1.793}, "bond_angles_degrees": [95.0, 101.3, 105.9, 111.6, 112.3, 128.9], "iao_charge": 1.32, "iao_charge_in_the_clean_stack": 1.29}, {"atom": "O200", "bonds_angstrom": {"Si179": 1.578, "Al181": 1.769}, "bond_angles_degrees": [152.5], "iao_charge": -0.92, "iao_charge_in_the_clean_stack": -0.91}, {"atom": "Al243", "bonds_angstrom": {"O245": 1.698, "O260": 1.738, "O247": 1.816, "O196": 1.859}, "bond_angles_degrees": [84.6, 101.3, 102.6, 106.8, 124.3, 125.0], "iao_charge": 1.41, "iao_charge_in_the_clean_stack": 1.41}, {"atom": "Al212", "bonds_angstrom": {"O249": 1.728, "O160": 1.766, "O164": 1.784, "O161": 1.795}, "bond_angles_degrees": [95.2, 98.4, 102.5, 105.6, 114.9, 140.5], "iao_charge": 1.36, "iao_charge_in_the_clean_stack": 1.32}], "new_bonds_angstrom": {"N8–N276": 1.39, "Al177–O227": 1.76, "Al181–O200": 1.77, "O196–Al243": 1.86, "Al220–N276": 2.06, "Al243–O247": 1.82, "Si269–N276": 1.82}, "broken_bonds_angstrom": {"N8–Al177": 3.53, "N12–Al181": 2.89, "O200–Al243": 2.82, "Al212–O247": 2.61, "Al220–O242": 2.63, "O227–Al243": 3.69, "O239–Si269": 2.77, "Al246–O260": 2.77}, "largest_move_of_a_host_atom_angstrom": {"within 5 Å": 1.88, "beyond": 1.55}, "hirshfeld_spins": {"N276": 0.53, "N8": 0.22}, "hyperfine_couplings_MHz": [{"atom": "Ga22", "isotope": "Ga-69", "isotropic": 149.8, "principal_values": [133.5, 138.0, 177.9]}, {"atom": "N276", "isotope": "N-14", "isotropic": 45.5, "principal_values": [13.2, 14.7, 108.7]}, {"atom": "N8", "isotope": "N-14", "isotropic": 12.9, "principal_values": [-0.3, 0.5, 38.5]}, {"atom": "Si269", "isotope": "Si-29", "isotropic": 14.8, "principal_values": [9.7, 16.5, 18.2]}], "localised_orbitals": [{"eV": 1.87, "spin": "down", "filling": 0.0, "share_on_the_near_atoms": 0.91, "largest_shares": {"N276": 0.49, "N8": 0.2}}], "included_correction_for_periodic_images_eV": 0.56, "near_atoms_angstrom": {"N276": [0.65, -0.25, 0.69], "Si269": [-1.1, -0.48, 0.24], "O180": [-1.19, 0.23, -1.18], "Al220": [0.74, 1.76, 0.26], "N8": [1.24, -0.76, 1.84], "N4": [-1.62, -0.13, 1.92], "O210": [-1.57, -1.98, -0.11], "O204": [-0.82, 2.49, -0.07], "Ga22": [0.05, 0.5, 2.82], "O236": [0.98, 1.66, -2.39], "O242": [2.96, 0.62, -0.57], "N9": [0.66, 2.15, 2.12], "O190": [1.78, -1.01, -2.36], "Al176": [-1.46, 0.65, -2.84], "O264": [2.63, -2.15, 0.03], "Al177": [3.14, -0.99, -1.12], "Si209": [1.35, 0.34, -3.23], "Ga21": [0.97, -2.69, 2.57], "Ga26": [3.2, -0.26, 2.48], "N12": [3.69, 1.47, 2.06], "Ga27": [2.41, 2.69, 2.66], "Al181": [4.21, 1.81, -0.77], "O245": [2.48, 0.51, -4.33], "O200": [4.01, 2.25, -2.47], "O227": [4.61, -1.65, -1.82], "O213": [4.27, 3.49, -0.17], "O224": [5.68, 0.98, -0.51], "Ga30": [5.42, 1.86, 2.63], "Al243": [4.12, 0.57, -4.73], "Si179": [4.01, 3.29, -3.65], "O260": [5.27, -0.7, -4.44], "O196": [4.58, 2.37, -4.88], "O247": [4.08, 0.61, -6.55], "O249": [4.77, -2.11, -6.72], "O161": [3.04, -0.15, -8.76], "Al212": [4.17, -1.42, -8.19], "O160": [3.49, -2.89, -8.9], "O164": [-5.71, -0.96, -8.82]}}, "higher_forms_without_the_electronic_search": {"r²SCAN": [{"eV_higher": 0.57, "net_spin_moment_mu_B": 1, "new_bonds_angstrom": {"N4–N276": 1.38, "O191–Si205": 2.01, "O217–Al222": 2.16, "O219–Al232": 2.28, "Al231–O256": 2.09, "Si269–N276": 1.71}, "broken_bonds_angstrom": {"N4–Si269": 2.72, "Al174–O211": 2.52, "Al178–O241": 2.74, "O219–Al222": 2.79}}, {"eV_higher": 0.74, "net_spin_moment_mu_B": 1, "new_bonds_angstrom": {"N8–N276": 1.39, "Al177–N276": 1.88, "O191–Si205": 1.92, "O217–Al222": 2.2, "Si269–N276": 1.85}, "broken_bonds_angstrom": {"N8–Al177": 2.62, "Al178–O241": 2.51, "O219–Al222": 2.58, "O239–Si269": 2.86}}, {"eV_higher": 1.62, "net_spin_moment_mu_B": 1, "new_bonds_angstrom": {"N8–Al220": 1.92, "N8–N276": 1.15, "Al177–O227": 1.76, "Al181–O200": 1.76, "O196–Al243": 1.86, "Al243–O247": 1.84}, "broken_bonds_angstrom": {"N8–Ga21": 3.49, "N8–Ga22": 2.38, "N8–Ga26": 3.47, "N8–Al177": 3.07, "N12–Al181": 3.09, "O200–Al243": 2.6, "Al212–O247": 2.58, "Al220–O236": 2.66, "Al220–O242": 2.86, "O227–Al243": 3.67, "Al246–O260": 2.68}}]}}, {"charge": "+1", "formation_energy_eV": {"HSE06": 3.49, "HISS": 3.41, "r²SCAN": 4.12}, "in_HSE06": {"net_spin_moment_mu_B": 0, "atoms": [{"atom": "N276", "bonds_angstrom": {"N8": 1.539, "Si269": 1.76, "Al177": 1.836, "Al220": 2.221}, "bond_angles_degrees": [90.8, 92.6, 100.8, 110.3, 124.5, 129.6], "iao_charge": -0.74}, {"atom": "N8", "bonds_angstrom": {"N276": 1.539, "Ga22": 1.912, "Ga21": 2.011, "Ga26": 2.113}, "bond_angles_degrees": [90.6, 104.2, 105.5, 113.5, 117.4, 124.5], "iao_charge": -0.55, "iao_charge_in_the_clean_stack": -0.89}, {"atom": "Al177", "bonds_angstrom": {"O264": 1.697, "O242": 1.737, "O190": 1.756, "N276": 1.836}, "bond_angles_degrees": [89.0, 107.0, 108.1, 110.5, 112.3, 128.5], "iao_charge": 1.31, "iao_charge_in_the_clean_stack": 1.27}, {"atom": "O239", "bonds_angstrom": {"Si262": 1.583, "Al231": 1.762}, "bond_angles_degrees": [147.2], "iao_charge": -0.93, "iao_charge_in_the_clean_stack": -0.89}, {"atom": "Si269", "bonds_angstrom": {"O180": 1.608, "O210": 1.627, "N276": 1.76, "N4": 1.809}, "bond_angles_degrees": [94.6, 99.5, 103.2, 104.3, 112.0, 142.2], "iao_charge": 1.64, "iao_charge_in_the_clean_stack": 1.7}], "new_bonds_angstrom": {"N8–N276": 1.54, "Al177–N276": 1.84, "Al220–N276": 2.22, "Si269–N276": 1.76}, "broken_bonds_angstrom": {"N8–Al177": 2.61, "O239–Si269": 2.75}, "largest_move_of_a_host_atom_angstrom": {"within 5 Å": 0.76, "beyond": 0.25}, "included_correction_for_periodic_images_eV": 0.14, "near_atoms_angstrom": {"N276": [0.56, -0.42, 0.56], "Si269": [-1.17, -0.43, 0.21], "O180": [-1.24, 0.18, -1.28], "Al220": [0.72, 1.77, 0.21], "Al177": [1.98, -0.73, -0.55], "N8": [1.17, -0.78, 1.93], "O204": [-0.96, 2.34, -0.04], "N4": [-1.67, -0.1, 1.91], "O210": [-1.72, -1.93, -0.09], "O242": [2.47, 0.92, -0.34], "Ga22": [0.03, 0.48, 2.8], "O190": [1.48, -1.02, -2.21], "N9": [0.64, 2.14, 2.08], "O236": [1.02, 1.64, -2.44], "Al176": [-1.43, 0.63, -2.94], "O264": [2.77, -2.14, -0.02], "Si209": [1.39, 0.31, -3.26], "Ga21": [0.92, -2.67, 2.58], "O239": [-3.87, -0.66, -0.24], "Ga26": [3.13, -0.28, 2.53], "Al231": [-3.57, -2.37, 0.05], "Si262": [-4.57, 0.67, 0.26]}}, "higher_forms_without_the_electronic_search": {"HSE06": [{"eV_higher": 0.11, "net_spin_moment_mu_B": 0, "new_bonds_angstrom": {"N8–N276": 1.54, "Al177–O227": 1.78, "Al181–O200": 1.77, "O196–Al243": 1.86, "Al220–N276": 1.97, "Al243–O247": 1.85, "Si269–N276": 1.73}, "broken_bonds_angstrom": {"N8–Al177": 3.6, "N12–Al181": 3.04, "O200–Al243": 2.61, "Al212–O247": 2.6, "Al220–O242": 2.79, "O227–Al243": 3.7, "O239–Si269": 2.96, "Al246–O260": 2.75}}], "r²SCAN": [{"eV_higher": 0.14, "net_spin_moment_mu_B": 0, "new_bonds_angstrom": {"N8–N276": 1.59, "Al177–N276": 1.86, "Al181–O200": 2.05, "Al220–N276": 2.11, "O242–Al243": 1.85, "Si269–N276": 1.82}, "broken_bonds_angstrom": {"N8–Al177": 2.63, "O193–Al246": 2.72, "Al220–O242": 3.27, "O239–Si269": 2.86, "Al243–O260": 3.11}}, {"eV_higher": 0.65, "net_spin_moment_mu_B": 0, "new_bonds_angstrom": {"N4–N276": 1.58, "Al177–N276": 2.26, "Al220–N276": 2.18, "Al231–O256": 2.17, "Si269–N276": 1.7}, "broken_bonds_angstrom": {"N4–Si269": 2.59, "O219–Al222": 2.56}}, {"eV_higher": 0.75, "net_spin_moment_mu_B": 0, "new_bonds_angstrom": {"Al176–O236": 2.24, "Al177–N276": 1.95, "O180–N276": 1.6, "Al220–N276": 1.93, "Al231–O256": 2.16, "Si269–N276": 1.74}, "broken_bonds_angstrom": {"O219–Al222": 2.62, "Al220–O236": 2.66}}]}}, {"charge": "0", "formation_energy_eV": {"HSE06": 5.06, "HISS": 5.21, "r²SCAN": 4.99}, "in_HSE06": {"net_spin_moment_mu_B": 1, "atoms": [{"atom": "N276", "bonds_angstrom": {"Si269": 1.728, "Al177": 1.847, "Al220": 1.908}, "bond_angles_degrees": [96.8, 118.1, 145.1], "iao_charge": -0.79}], "new_bonds_angstrom": {"Al177–N276": 1.85, "Al220–N276": 1.91, "Si269–N276": 1.73}, "largest_move_of_a_host_atom_angstrom": {"within 5 Å": 0.1, "beyond": 0.07}, "hirshfeld_spins": {"N276": 0.67}, "hyperfine_couplings_MHz": [{"atom": "N276", "isotope": "N-14", "isotropic": 23.1, "principal_values": [-15.3, -14.6, 99.2]}, {"atom": "O180", "isotope": "O-17", "isotropic": -13.4, "principal_values": [-37.7, -1.3, -1.2]}, {"atom": "Si269", "isotope": "Si-29", "isotropic": 33.0, "principal_values": [32.2, 33.2, 33.6]}, {"atom": "Al220", "isotope": "Al-27", "isotropic": -22.8, "principal_values": [-24.1, -22.7, -21.5]}], "localised_orbitals": [{"eV": 3.06, "spin": "down", "filling": 0.0, "share_on_the_near_atoms": 0.91, "largest_shares": {"N276": 0.62}}], "included_correction_for_periodic_images_eV": 0.0, "near_atoms_angstrom": {"N276": [0.0, 0.0, 0.0], "Si269": [-1.7, -0.31, -0.02], "Al177": [1.68, -0.76, -0.06], "Al220": [0.58, 1.82, 0.05], "O180": [-1.9, 0.33, -1.49], "O242": [2.38, 0.85, -0.2], "N4": [-1.71, -0.12, 1.88], "Ga22": [0.12, 0.34, 2.57], "N8": [1.45, -0.9, 2.01], "O210": [-1.77, -1.94, -0.23], "O190": [1.4, -1.05, -2.01], "O204": [-1.07, 2.5, -0.17], "N9": [0.61, 2.12, 1.99], "O236": [0.97, 1.66, -2.29], "Si209": [1.33, 0.26, -3.04], "O264": [2.69, -2.16, -0.03], "Al176": [-1.56, 0.7, -3.1]}}, "change of HSE06's formation energy in a cell of twice the area, eV": 0.0, "higher_forms_without_the_electronic_search": {"HSE06": [{"eV_higher": 0.12, "net_spin_moment_mu_B": 1, "new_bonds_angstrom": {"Al177–N276": 1.8, "Al220–N276": 1.84, "O242–Al243": 1.87, "Si269–N276": 1.71}, "broken_bonds_angstrom": {"N8–Al177": 2.92, "O193–Al246": 2.66, "Al220–O242": 3.27, "O239–Si269": 2.65, "Al243–O260": 3.19}}], "r²SCAN": [{"eV_higher": 0.12, "net_spin_moment_mu_B": 1, "new_bonds_angstrom": {"Al177–N276": 1.8, "Al220–N276": 1.84, "O242–Al243": 1.86, "Si269–N276": 1.71}, "broken_bonds_angstrom": {"N8–Al177": 2.89, "O193–Al246": 2.62, "Al220–O236": 2.76, "Al220–O242": 3.29, "O239–Si269": 2.68, "Al243–O260": 3.13}}, {"eV_higher": 0.22, "net_spin_moment_mu_B": 1, "new_bonds_angstrom": {"Al177–N276": 1.85, "Al181–O200": 2.17, "O191–Si205": 2.12, "Al220–N276": 1.86, "O242–Al243": 1.85, "Si269–N276": 1.72}, "broken_bonds_angstrom": {"O193–Al246": 2.59, "Al220–O242": 3.22, "O239–Si269": 2.64, "Al243–O260": 3.28}}, {"eV_higher": 0.78, "net_spin_moment_mu_B": 1, "new_bonds_angstrom": {"Al177–N276": 1.82, "O190–Si269": 1.8, "O217–Al222": 2.05, "O219–Al232": 2.17, "Al220–N276": 1.87, "Si269–N276": 1.65}, "broken_bonds_angstrom": {"N4–Si269": 3.77, "Al177–O190": 2.92, "Al178–O241": 3.08, "O210–Al231": 3.13, "O219–Al222": 2.87, "O239–Si269": 3.35}}]}}, {"charge": "−1", "formation_energy_eV": {"HSE06": 7.01, "HISS": 7.44, "r²SCAN": 6.5}, "in_HSE06": {"net_spin_moment_mu_B": 0, "atoms": [{"atom": "N276", "bonds_angstrom": {"Si269": 1.666, "Al220": 1.785, "Al177": 1.821, "Ga22": 2.292}, "bond_angles_degrees": [85.4, 93.0, 101.1, 110.6, 119.5, 128.7], "iao_charge": -1.17}, {"atom": "O193", "bonds_angstrom": {"Si215": 1.635, "Al206": 1.706}, "bond_angles_degrees": [115.6], "iao_charge": -0.92, "iao_charge_in_the_clean_stack": -0.87}, {"atom": "Al246", "bonds_angstrom": {"O226": 1.723, "O260": 1.733, "O218": 1.753, "O203": 1.884}, "bond_angles_degrees": [98.4, 98.4, 102.2, 106.5, 116.4, 131.4], "iao_charge": 1.36, "iao_charge_in_the_clean_stack": 1.35}, {"atom": "Al220", "bonds_angstrom": {"O204": 1.703, "O186": 1.756, "N276": 1.785, "N9": 1.896}, "bond_angles_degrees": [98.7, 102.4, 102.6, 105.8, 114.2, 130.2], "iao_charge": 1.24, "iao_charge_in_the_clean_stack": 1.25}, {"atom": "O242", "bonds_angstrom": {"Al181": 1.765, "Al177": 1.803, "Al243": 1.866}, "bond_angles_degrees": [99.3, 124.4, 133.7], "iao_charge": -0.92, "iao_charge_in_the_clean_stack": -0.92}, {"atom": "O239", "bonds_angstrom": {"Si262": 1.577, "Al231": 1.741}, "bond_angles_degrees": [153.1], "iao_charge": -0.92, "iao_charge_in_the_clean_stack": -0.89}, {"atom": "Si269", "bonds_angstrom": {"O180": 1.602, "O210": 1.64, "N276": 1.666, "N4": 1.887}, "bond_angles_degrees": [95.4, 99.5, 103.0, 106.0, 118.4, 136.1], "iao_charge": 1.64, "iao_charge_in_the_clean_stack": 1.7}, {"atom": "Al243", "bonds_angstrom": {"O227": 1.774, "O245": 1.776, "O200": 1.803, "O242": 1.866}, "bond_angles_degrees": [91.7, 96.9, 104.2, 104.8, 111.8, 141.6], "iao_charge": 1.4, "iao_charge_in_the_clean_stack": 1.41}], "new_bonds_angstrom": {"Ga22–N276": 2.29, "Al177–N276": 1.82, "Al220–N276": 1.78, "O242–Al243": 1.87, "Si269–N276": 1.67}, "broken_bonds_angstrom": {"O193–Al246": 2.65, "Al220–O242": 3.2, "O239–Si269": 2.64, "Al243–O260": 3.39}, "largest_move_of_a_host_atom_angstrom": {"within 5 Å": 1.1, "beyond": 0.62}, "localised_orbitals": [{"eV": 1.05, "spin": "both", "filling": 1.0, "share_on_the_near_atoms": 0.87, "largest_shares": {"N276": 0.47, "N8": 0.17}}], "included_correction_for_periodic_images_eV": 0.14, "near_atoms_angstrom": {"N276": [0.29, 0.26, 0.13], "Si269": [-1.3, -0.23, 0.0], "Al177": [1.8, -0.72, -0.11], "Al220": [0.39, 2.04, 0.19], "O180": [-1.85, 0.42, -1.36], "O210": [-1.61, -1.83, -0.2], "Ga22": [0.19, 0.37, 2.42], "N4": [-1.69, -0.06, 1.84], "O190": [1.25, -1.11, -1.97], "N8": [1.57, -0.9, 2.04], "O236": [0.82, 1.68, -2.36], "O204": [-1.05, 2.84, -0.22], "N9": [0.58, 2.25, 2.07], "O242": [3.02, 0.46, -0.72], "Si209": [1.23, 0.24, -2.97], "Al176": [-1.53, 0.73, -3.0], "O264": [2.68, -2.22, -0.04], "O186": [1.62, 3.13, -0.44], "O239": [-3.9, -0.64, -0.17], "Al231": [-3.55, -2.33, 0.05], "Al181": [4.02, 1.7, 0.06], "O245": [2.7, 0.18, -3.58], "Al243": [3.95, 0.29, -2.33], "Si262": [-4.54, 0.73, 0.27], "O218": [-2.5, -0.42, -4.0], "O200": [4.22, 2.07, -2.43], "O227": [4.84, -1.24, -2.15], "O226": [-4.34, 1.56, -4.01], "Al246": [-3.89, 0.16, -4.9], "O203": [-2.98, 0.78, -6.44], "O260": [-5.36, -0.74, -4.73], "O193": [-4.14, -1.93, -6.51], "Si215": [-5.53, -2.03, -5.65], "Al206": [-4.32, -1.95, -8.21]}}, "change of HSE06's formation energy in a cell of twice the area, eV": -0.09, "higher_forms_without_the_electronic_search": {"HSE06": [{"eV_higher": 0.19, "net_spin_moment_mu_B": 0, "new_bonds_angstrom": {"Ga22–N276": 2.2, "Al177–N276": 1.8, "Al220–N276": 1.83, "Si269–N276": 1.64}}], "r²SCAN": [{"eV_higher": 0.12, "net_spin_moment_mu_B": 0, "new_bonds_angstrom": {"Ga22–N276": 2.22, "Al177–N276": 1.8, "Al220–N276": 1.83, "Si269–N276": 1.64}}, {"eV_higher": 0.38, "net_spin_moment_mu_B": 0, "new_bonds_angstrom": {"Al177–N276": 1.78, "O190–Si269": 1.78, "O217–Al222": 2.06, "O219–Al232": 2.18, "Al220–N276": 1.78, "O242–Al243": 1.86, "Si269–N276": 1.64}, "broken_bonds_angstrom": {"N4–Si269": 3.69, "Al177–O190": 2.93, "Al178–O241": 3.0, "O210–Al231": 3.05, "O219–Al222": 2.82, "Al220–O236": 2.68, "Al220–O242": 3.26, "O239–Si269": 3.44, "Al243–O260": 3.32}}]}}], "to_add_to_HSE06's_formation_energies_eV": {"with N from GaN that is in equilibrium with the element Ga": 1.12}, "agreement_of_the_functionals": {"formation_energies_of_one_sign": "5 of 7"}, "run_times": ["r²SCAN relaxation in our DFT code (275 atoms): 123 s on 16 vCPUs (AMD EPYC).", "search of the defect's forms with the learned potential PET-MAD, 2 runs (275 atoms): 460 to 653 s each on 16 vCPUs (AMD EPYC).", "r²SCAN single point with a search for lower states in our DFT code (275 atoms): 134 s on 16 vCPUs (AMD EPYC).", "r²SCAN rough single points on the proposed forms in our DFT code, 5 runs (275 atoms): 47 to 170 s each on 16 vCPUs (AMD EPYC 9755, Intel Xeon 6975P-C).", "r²SCAN relaxation in our DFT code, 41 runs (275 atoms): 13 to 66 s each on one H100.", "relaxations with a learned potential, and not DFT, 13 runs (275 atoms): 9 to 22 s each on one shared H100.", "r²SCAN single point with a search for lower states in our DFT code, 8 runs (275 atoms): 14 to 38 s each on one H100.", "HSE06 relaxation in our DFT code (275 atoms): 426 s on 16 vCPUs (AMD EPYC).", "HSE06 single point with a search for lower states in our DFT code (275 atoms): 43 s on one H200.", "HSE06 relaxation in our DFT code, 17 runs (275 to 550 atoms): 18 to 147 s each on one H100.", "HSE06 single point with a search for lower states in our DFT code, 17 runs (275 atoms): 39 to 137 s each on one H100.", "HISS single point with a search for lower states in our DFT code, 8 runs (275 atoms): 55 to 122 s each on one H100.", "TASK single point with a search for lower states in our DFT code, 7 runs (275 atoms): 13 to 51 s each on one H100.", "TASK single point with a search for lower states in our DFT code (275 atoms): 131 s on 16 vCPUs (AMD EPYC).", "HSE06 relaxation in our DFT code (550 atoms): 34 s on one H200."]}